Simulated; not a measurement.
{"formula": "EuNiAl9", "space_group": "P6_3/mmc", "property": "relaxed structure and formation energy", "method": {"name": "r²SCAN", "program": "dft", "known_error": "On alloys and other crystals with few anions or none in our tests, it missed measured formation enthalpies by 0.05 eV per atom and volumes by 1.5% on average. Its competing phases and elements may have used any of our builds. Put on one zero, their energies agreed within 0.13 meV per atom in nine of ten, but about one magnetic run in fifty ended in another state."}, "notes": ["A learned potential took the relaxation's first steps, and DFT finished it. No distortion of lower symmetry was looked for, except any that an order of spins or orbitals brings, so the crystal may be unstable against one.", "The hull is built from a list of measured and predicted phases of these elements, in the same method. Most of those were relaxed by a learned potential and then loosely by DFT, which in a few left the potential's cell as it was.", "In our tests the cohesive energies of 22 transition metals missed by 0.4 eV per atom on average, and a compound carries its elements' errors in proportion.", "The states at the Fermi level are averaged over about 0.1 eV.", "A label such as Al1 counts that element's sites, in the structure's order.", "Our list of phases has no other structure of this formula, so none was compared.", "r²SCAN puts Eu's filled 4f levels too high, which narrows the gap of a compound of divalent Eu or closes it, and its volume can be 5% too small.", "r²SCAN can choose the wrong magnetic order in a metal."], "caution": "Some of these results are doubtful; see the notes after them.", "values": {"formation_energy_eV_per_atom": -0.286, "energy_above_hull_meV_per_atom": 6, "cohesive_energy_eV_per_atom": 3.85, "band_gap_eV": 0.0, "states_at_fermi_level_per_eV_per_atom": 0.33, "unenhanced_sommerfeld_coefficient_mJ_per_K2_per_mol_of_atoms": 0.77, "density_g_per_cm3": 3.88, "volume_Å3_per_atom": 17.62, "magnetic_order": "antiferromagnetic", "kind_of_order_is_decided_in_this_method": false, "net_moment_μB_per_formula_unit": 0.0, "dimensions_of_bonding": 3, "is_polar": false, "nearest_neighbours_Å": {"Ni–Al": 2.47, "Eu–Al": 3.29}, "neighbours": {"Eu": "18 Al (6 at 3.29, 6 at 3.44 and 6 at 3.76 Å) and 2 Eu at 3.99 Å", "Ni": "9 Al at 2.47 Å [tricapped trigonal prism]", "Al1": "1 Ni at 2.47 Å, 8 Al (4 at 2.75 and 4 at 2.86 Å) and 2 Eu at 3.76 Å [2 more Al at 3.22 Å]", "Al2": "1 Ni at 2.47 Å, 8 Al at 2.73 to 2.86 Å and 2 Eu at 3.29 and 3.44 Å"}, "lowest_mixture_of_other_formulas": [{"formula": "EuAl4", "space_group": "I4/mmm", "share_of_atoms": 0.455, "formation_energy_eV_per_atom": -0.314, "structure_is_from": "the Materials Project"}, {"formula": "NiAl3", "space_group": "Pnma", "share_of_atoms": 0.364, "formation_energy_eV_per_atom": -0.412, "structure_is_from": "the Materials Project"}, {"formula": "Al", "share_of_atoms": 0.182}], "energy_above_that_mixture_meV_per_atom": 6}, "structure": {"cell": {"a": 7.492, "c": 7.975}, "sites": [["Eu", "2b", 0, 0, 0.25], ["Ni", "2c", "1/3", "2/3", 0.25], ["Al", "6h", 0.5234, 0.0468, 0.25], ["Al", "12k", 0.2091, 0.4182, 0.0158]], "relaxed_in": "r²SCAN", "before_relaxation": {"source": "a guess, made by putting other elements into another crystal's structure, and relaxing or resizing it with learned potentials", "space_group": "P6_3/mmc", "cell": {"a": 7.445, "c": 8.025}, "sites": [["Eu", "2b", 0, 0, 0.25], ["Ni", "2c", "1/3", "2/3", 0.25], ["Al", "6h", 0.5243, 0.0486, 0.25], ["Al", "12k", 0.2091, 0.4182, 0.0166]]}}, "notes_on_the_results": {"notes": ["The formation energy is relative to distorted bcc Eu (antiferromagnetic in r²SCAN), ferromagnetic fcc Ni and fcc Al.", "The relaxed crystal is itself among the listed phases, one built by analogy with a form of CaNiAl₉.", "The magnetic order is undecided, since the lowest states are too close to rank with confidence."]}, "run_times": {"relaxation_and_ground_state": ["The learned potential PET-OMat, first guess at the structure, which DFT may not use (22 atoms): 7 s on 4 vCPUs (Intel Xeon).", "r²SCAN single point (22 atoms, 3×3×3 k-mesh, spin-polarised): 20 s on 4 vCPUs (Intel Xeon).", "r²SCAN single point, 13 runs (spin-polarised): from 8 s (22 atoms, 5×5×5 k-mesh, light settings) to 1.7 min (44 atoms, 168 k-points) on 16 vCPUs, summing to 7.2 min.", "r²SCAN relaxation, 3 runs (spin-polarised): from 24 s (22 atoms, 5×5×5 k-mesh, 6 steps) to 1.7 min (44 atoms, 168 k-points, 4 steps) on 16 vCPUs (Intel Xeon), summing to 2.7 min.", "r²SCAN single point with band energies (44 atoms, 168 k-points, bands at 87 k-points, spin-polarised): 2.9 min on 16 vCPUs (Intel Xeon).", "Together these used 3.4 vCPU-hours."]}}